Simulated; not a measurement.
{"formula": "BaPtO2", "space_group": "Cmcm", "property": "lattice thermal conductivity", "of": {"temperature_K": 300}, "method": {"name": "harmonic phonons by finite displacements in r²SCAN", "program": "Our DFT code for the forces and phonopy 4.13 for the interpolation, with our own scripts for the force constants and sums", "known_error": "In our tests of r²SCAN, 11 of 136 crystals with a measured structure had an imaginary mode, and in 7 crystals whose lowest mode was at 20i to 73i cm⁻¹, VASP's lay within 9 cm⁻¹ of it."}, "notes": ["The values leave out spin–orbit coupling."], "caution": "Some of these results are doubtful; see the notes after them.", "values": {"conductivity_W_per_m_K": null}, "structure": {"cell": {"a": 5.78, "b": 9.085, "c": 5.567}, "sites": [["Ba", "4c", 0, 0.345, 0.25], ["Pt", "4a", 0, 0, 0], ["O", "8g", 0.2272, 0.0816, 0.25]], "relaxed_in": "r²SCAN", "starting_structure": "a calculated one from the Alexandria database"}, "ground_state": {"method": "r²SCAN", "program": "our DFT code", "energy_above_hull_meV_per_atom": 75, "magnetic_order": "none"}, "notes_on_the_results": {"notes": ["No conductivity was calculated, since the Boltzmann equation needs every phonon to be real.", "There are imaginary modes at 3 of the 6 wavevectors that were calculated. The lowest calculated mode is 56i cm⁻¹ at Γ. It has 62% of its kinetic energy on Ba and 31% on Pt, and moves the atoms mostly along c. Ba moves furthest. So the crystal would distort at 0 K, unless zero-point motion prevents it. Heat can make such a structure stable, which harmonic phonons can't show.", "The remaining notes are on the crystal's structure and ground state.", "Another structure of this formula, one from our own calculations in space group Cmcm too but with its atoms arranged differently, lies 29 meV per atom below the crystal.", "In our tests on compounds of Rh, Ir, Pd, Pt or Au with oxygen or a halogen, so narrow a gap in r²SCAN was typically 45 to 65% narrower than HSE06's, which may itself be too wide."]}, "run_times": {"this_property": ["Our DFT code, r²SCAN single point, 11 runs (8 atoms, 6×6×6 k-mesh): 13 to 27 s each on 4 vCPUs (Intel Xeon), summing to 4.3 min.", "Our DFT code, r²SCAN single point, 28 runs (16 atoms, 108 k-points): 7 to 38 s each on 16 vCPUs, summing to 8.1 min.", "Our DFT code, r²SCAN DFPT permittivity and Born charges with their ground state (8 atoms, 144 k-points, further k-points of its own for the field's response): 32 s on 16 vCPUs (Intel Xeon).", "phonopy, phonon spectrum and thermal properties from given force constants (8 atoms): 1 s on 4 vCPUs (AMD EPYC).", "phonopy, phonon density of states from given force constants (8 atoms): 1 s on 4 vCPUs (AMD EPYC).", "Together these used 2.6 vCPU-hours."]}}